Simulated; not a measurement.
{"formula": "CsAgFeF6", "space_group": "Pnma", "property": "relaxed structure and formation energy", "method": {"name": "r²SCAN+U (U = 2.5 eV on Fe)", "program": "dft", "known_error": "On oxides and halides with a U in our tests, it missed measured formation enthalpies by 0.03 eV per atom and volumes by 1% on average. Its competing phases and elements may have used any of our builds. Put on one zero, their energies agreed within 0.13 meV per atom in nine of ten, but about one magnetic run in fifty ended in another state."}, "notes": ["A learned potential took the relaxation's first steps, and DFT finished it. No distortion of lower symmetry was looked for, except any that an order of spins or orbitals brings, so the crystal may be unstable against one.", "The hull is built from a list of measured and predicted phases of these elements, in the same method. Most of those were relaxed by a learned potential and then loosely by DFT, which in a few left the potential's cell as it was.", "The energies of the metals with a U, and of O₂, F₂ and Cl₂, each have a shift that is fitted to measured formation enthalpies.", "In our tests on fluorides of Cr and Co, the method favoured the metal's higher valence by about 0.2 eV per metal atom, which bears on the energy above the hull.", "A label such as F1 counts that element's sites, in the structure's order.", "The formation energy is relative to bcc Cs, fcc Ag, Fe's fitted energy and F₂'s fitted energy.", "Our list of phases has no other structure of this formula, so none was compared.", "Its gap is called direct or indirect in the zone of the magnetic cell, which is twice as large as the crystal's primitive cell and folds its bands.", "r²SCAN+U can choose the wrong magnetic order, or give one to a crystal that really has none."], "caution": "Some of these results are doubtful; see the notes after them.", "structure": {"cell": {"a": 7.301, "b": 7.607, "c": 10.575}, "sites": [["Cs", "4c", 0.0213, 0.25, 0.3753], ["Ag", "4c", 0.1926, 0.25, 0.7449], ["Fe", "4a", 0, 0, 0], ["F", "4c", 0.0676, 0.25, 0.0093], ["F", "4c", 0.4387, 0.25, 0.8388], ["F", "8d", 0.124, 0.5134, 0.8387], ["F", "8d", 0.2256, 0.555, 0.0836]], "relaxed_in": "r²SCAN+U (U = 2.5 eV on Fe)", "before_relaxation": {"source": "a measured one from the Crystallography Open Database", "space_group": "Pnma", "cell": {"a": 7.338, "b": 7.564, "c": 10.554}, "sites": [["Cs", "4c", 0.0166, 0.25, 0.3741], ["Ag", "4c", 0.2028, 0.25, 0.743], ["Fe", "4a", 0, 0, 0], ["F", "4c", 0.061, 0.25, 0.0136], ["F", "4c", 0.4483, 0.25, 0.8368], ["F", "8d", 0.1302, 0.5076, 0.8429], ["F", "8d", 0.2206, 0.552, 0.0863]]}}, "values": {"formation_energy_eV_per_atom": -2.35, "energy_above_hull_meV_per_atom": 0, "band_gap_eV": 0.83, "gap_is_direct": true, "least_direct_gap_eV": 0.83, "density_g_per_cm3": 4.64, "volume_Å3_per_atom": 16.31, "magnetic_order": "antiferromagnetic", "kind_of_order_is_decided_in_this_method": true, "net_moment_μB_per_formula_unit": 0.0, "dimensions_of_bonding": 3, "is_polar": false, "nearest_neighbours_Å": {"Fe–F": 1.92, "Ag–F": 2.05, "Cs–F": 3.08}, "neighbours": {"Cs": "10 F at 3.08 to 3.53 Å [3 more F at 3.83 to 3.89 Å]", "Ag": "6 F (2 at 2.05, 2 at 2.29 and 2 at 2.34 Å) [AgF₆ octahedron, uneven bonds, angles 79 to 122°]", "Fe": "6 F (2 at 1.92, 2 at 1.93 and 2 at 1.97 Å) [FeF₆ octahedron]", "F1": "2 Fe at 1.97 Å (150° apart) and 1 Cs at 3.53 Å", "F2": "2 Ag at 2.05 Å (126° apart) and 1 Cs at 3.08 Å", "F3 and F4": "1 Fe at 1.92 to 1.93 Å, 1 Ag at 2.29 to 2.34 Å (Fe–F–Ag 116 to 134°) and 2 Cs at 3.08 to 3.23 Å"}, "shortest_distances_of_other_pairs_Å": {"Ag–Fe": 3.59, "Ag–Ag": 3.65, "Fe–Fe": 3.8}, "lowest_mixture_of_other_formulas": [{"formula": "CsFeF4", "space_group": "P4/nmm", "share_of_atoms": 0.667, "formation_energy_eV_per_atom": -2.847, "structure_is_from": "the Materials Project"}, {"formula": "AgF2", "space_group": "Pbca", "share_of_atoms": 0.333, "formation_energy_eV_per_atom": -1.342, "structure_is_from": "the Materials Project"}], "energy_above_that_mixture_meV_per_atom": -4}, "measured": ["Measured at an unlisted temperature: a = 7.338 Å, b = 7.564 Å and c = 10.554 Å (Müller, Journal of Fluorine Chemistry, 1981; COD 1509276). The relaxed volume is 0.3% larger. In the measured cell, the relaxed fractional coordinates put every atom within 0.08 Å of its measured place.", "Measured: volume 16.27 Å³/atom (diffraction)."], "notes_on_the_results": {"notes": ["Through its 6 F, Ag shares corners with 2 Ag (Ag–F–Ag 126°) and 4 Fe. Through its 6 F, Fe shares corners with 4 Ag and 2 Fe (Fe–F–Fe 150°). That count leaves out Cs.", "The relaxed crystal is itself among the listed phases, one from the Materials Project, and the Materials Project or the COD lists a sample in its space group.", "In its magnetic order, a distortion strains the crystal by up to 0.4% and shifts atoms by up to 0.08 Å, which is averaged out in the structure that is given. Before that averaging, half of Ag has 6 F at 2.04 to 2.36 Å and half has 6 F at 2.05 to 2.37 Å; Fe has 6 F at 1.91 to 1.97 Å.", "Occupations of the d shells' natural orbitals, out of 1 for each spin, with U = 2.5 eV on Fe: Fe, majority 0.99 × 5 and minority 0.22, 0.19, 0.09, 0.08, 0.07.", "The crystal has moments on Ag, which has no U, and in our tests on such compounds the gap in r²SCAN+U was typically a third of HSE06's."]}, "run_times": {"relaxation_and_ground_state": ["The learned potential PET-OMat, first guess at the structure, which DFT may not use (36 atoms): 11 s on 4 vCPUs (AMD EPYC).", "r²SCAN+U single point, 30 runs (spin-polarised): from 12 s (36 atoms, 3×3×3 k-mesh) to 2.1 min (36 atoms, 72 k-points) on 16 vCPUs, summing to 19 min.", "r²SCAN+U single point (36 atoms, 36 k-points, light settings): 36 s on 4 vCPUs (AMD EPYC).", "r²SCAN+U search for the lowest filling of the orbitals (36 atoms, 4 k-points, spin-polarised, light settings): 5.9 min on 4 vCPUs (AMD EPYC).", "r²SCAN+U relaxation, 4 runs (spin-polarised): from 38 s (36 atoms, 36 k-points, 6 steps) to 2.4 min (72 atoms, 16 k-points, 7 steps) on 16 vCPUs (AMD EPYC), summing to 5.5 min.", "r²SCAN+U single point (72 atoms, 16 k-points, spin-polarised, light settings): 4.7 min on 16 vCPUs (AMD EPYC).", "r²SCAN+U single point with band energies, 2 runs (72 atoms, 36 k-points, spin-polarised): 78 s (bands at 5 k-points) and 5.6 min (bands at 74 k-points) on 16 vCPUs (AMD EPYC).", "Together these used 10 vCPU-hours."]}}